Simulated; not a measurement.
{"formula": "CaCuGe3", "space_group": "P2/m", "property": "relaxed structure and formation energy", "method": {"name": "r²SCAN", "program": "dft", "known_error": "On alloys and other crystals with few anions or none in our tests, it missed measured formation enthalpies by 0.05 eV per atom and volumes by 1.5% on average. Its competing phases and elements may have used any of our builds. Put on one zero, their energies agreed within 0.13 meV per atom in nine of ten, but about one magnetic run in fifty ended in another state."}, "notes": ["A learned potential took the relaxation's first steps, and DFT finished it. No distortion of lower symmetry was looked for, except any that an order of spins or orbitals brings, so the crystal may be unstable against one.", "The hull is built from a list of measured and predicted phases of these elements, in the same method. Most of those were relaxed by a learned potential and then loosely by DFT, which in a few left the potential's cell as it was.", "In our tests the cohesive energies of 22 transition metals missed by 0.4 eV per atom on average, and a compound carries its elements' errors in proportion.", "The states at the Fermi level are averaged over about 0.1 eV.", "A label such as Ge1 counts that element's sites, in the structure's order.", "The formation energy is relative to fcc Ca, fcc Cu and diamond Ge.", "Our list of phases has no other structure of this formula, so none was compared."], "values": {"formation_energy_eV_per_atom": -0.314, "energy_above_hull_meV_per_atom": 61, "cohesive_energy_eV_per_atom": 3.84, "band_gap_eV": 0.0, "states_at_fermi_level_per_eV_per_atom": 0.27, "unenhanced_sommerfeld_coefficient_mJ_per_K2_per_mol_of_atoms": 0.63, "density_g_per_cm3": 5.55, "volume_Å3_per_atom": 19.23, "magnetic_order": "none", "dimensions_of_bonding": 3, "is_polar": false, "nearest_neighbours_Å": {"Cu–Ge": 2.36, "Ge–Ge": 2.46, "Ca–Ge": 3.07}, "neighbours": {"Ca": "10 Ge at 3.07 to 3.44 Å and 4 Cu (2 at 3.12 and 2 at 3.33 Å)", "Cu": "5 Ge at 2.36 to 2.47 Å and 4 Ca (2 at 3.12 and 2 at 3.33 Å)", "Ge1": "3 Ge (1 at 2.46 and 2 at 2.71 Å), 2 Cu at 2.46 Å and 2 Ca at 3.07 and 3.44 Å [2 more Ge at 3.25 Å]", "Ge2": "2 Cu at 2.37 and 2.47 Å, 3 Ge (1 at 2.46 and 2 at 2.71 Å) and 2 Ca at 3.22 Å", "Ge3": "1 Cu at 2.36 Å, 2 Ge at 2.50 and 2.51 Å and 6 Ca (2 at 3.16, 2 at 3.18 and 2 at 3.23 Å)"}, "lowest_mixture_of_other_formulas": [{"formula": "Ca2CuGe3", "space_group": "Fmmm", "share_of_atoms": 0.4, "formation_energy_eV_per_atom": -0.593, "structure_is_from": "Alexandria"}, {"formula": "CaCu2Ge2", "space_group": "I4/mmm", "share_of_atoms": 0.333, "formation_energy_eV_per_atom": -0.414, "structure_is_from": "the Materials Project"}, {"formula": "Ge", "share_of_atoms": 0.267}], "energy_above_that_mixture_meV_per_atom": 61}, "structure": {"cell": {"a": 4.21, "b": 4.181, "c": 11.128, "beta": 100.97}, "sites": [["Ca", "2m", 0.1704, 0, 0.3364], ["Cu", "2n", 0.4252, 0.5, 0.7783], ["Ge", "2m", 0.3757, 0, 0.8905], ["Ge", "2n", 0.0337, 0.5, 0.1125], ["Ge", "2n", 0.2823, 0.5, 0.5623]], "relaxed_in": "r²SCAN", "before_relaxation": {"source": "a calculated one from the Alexandria database", "space_group": "P2/m", "cell": {"a": 4.234, "b": 4.242, "c": 11.258, "beta": 100.69}, "sites": [["Ca", "2m", 0.1733, 0, 0.3379], ["Cu", "2n", 0.4107, 0.5, 0.7768], ["Ge", "2m", 0.3801, 0, 0.8888], ["Ge", "2n", 0.0467, 0.5, 0.1125], ["Ge", "2n", 0.2807, 0.5, 0.5615]]}}, "notes_on_the_results": {"notes": ["The relaxed crystal is itself among the listed phases, one from Alexandria.", "No moments survive from a start with parallel spins."]}, "run_times": {"relaxation_and_ground_state": ["The learned potential PET-MAD, first guess at the structure, which DFT may not use (10 atoms): 12 s on 4 vCPUs (AMD EPYC).", "r²SCAN single point, 3 runs (10 atoms): from 9 s (168 k-points, light settings) to 20 s (48 k-points, spin-polarised) on 4 vCPUs (AMD EPYC), summing to 40 s.", "r²SCAN single point (10 atoms, 480 k-points): 7 s on 16 vCPUs (AMD EPYC).", "r²SCAN relaxation, 2 runs (10 atoms, 5 steps): 38 s (210 k-points) and 81 s (480 k-points) on 4 vCPUs (Intel Xeon).", "r²SCAN single point with band energies (10 atoms, 240 k-points, bands at 333 k-points): 34 s on 4 vCPUs (Intel Xeon 6975P-C).", "Together these used 16 vCPU-minutes."]}}